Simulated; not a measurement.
{"formula": "Ca2Au3GaGe4", "space_group": "P-4m2", "property": "relaxed structure and formation energy", "method": {"name": "r²SCAN", "program": "our DFT code", "known_error": "On alloys and other crystals with few anions or none in our tests, it missed measured formation enthalpies by 0.05 eV per atom and volumes by 1.5% on average. Its competing phases and elements may have used any of our builds. Put on one zero, their energies agreed within 0.13 meV per atom in nine of ten, but about one magnetic run in fifty ended in another state."}, "notes": ["A learned potential took the relaxation's first steps, and DFT finished it. No distortion of lower symmetry was looked for, except any that an order of spins or orbitals brings, so the crystal may be unstable against one.", "The values with spin–orbit coupling rest on a further run, with no atom moved. All the others leave it out. In our tests on six compounds, our DFT code and VASP differed by 0.01 eV per atom on average in the coupling's effect on the formation energy.", "The hull is built from a list of measured and predicted phases of these elements, in the same method. Most of those were relaxed by a learned potential and then loosely by DFT, which in a few left the potential's cell as it was.", "In our tests the cohesive energies of 22 transition metals missed by 0.4 eV per atom on average, and a compound carries its elements' errors in proportion.", "The states at the Fermi level are averaged over about 0.1 eV.", "A label such as Au1 counts that element's sites, in the structure's order.", "The formation energy is relative to fcc Ca, fcc Au, α-Ga and diamond Ge.", "Our list of phases has no other structure of this formula, so none was compared."], "values": {"formation_energy_eV_per_atom": -0.442, "energy_above_hull_meV_per_atom": 76, "cohesive_energy_eV_per_atom": 3.72, "band_gap_eV": 0.0, "states_at_fermi_level_per_eV_per_atom": 0.22, "unenhanced_sommerfeld_coefficient_mJ_per_K2_per_mol_of_atoms": 0.52, "density_g_per_cm3": 8.44, "volume_Å3_per_atom": 20.3, "magnetic_order": "none", "formation_energy_with_spin_orbit_eV_per_atom": -0.458, "band_gap_with_spin_orbit_eV": 0.0, "states_at_fermi_level_with_spin_orbit_per_eV_per_atom": 0.22, "dimensions_of_bonding": 3, "is_polar": false, "nearest_neighbours_Å": {"Au–Ge": 2.48, "Ga–Ge": 2.63, "Ca–Ge": 3.25}, "neighbours": {"Ca": "8 Ge (4 at 3.25 and 4 at 3.55 Å), 6 Au (4 at 3.25 and 2 at 3.50 Å) and 2 Ga at 3.50 Å", "Au1": "4 Ge at 2.63 Å, 4 Ga at 3.00 Å and 4 Ca at 3.50 Å", "Au2": "5 Ge (1 at 2.48 and 4 at 2.66 Å) and 4 Ca at 3.25 Å", "Ga": "4 Ge at 2.63 Å, 4 Au at 3.00 Å and 4 Ca at 3.50 Å", "Ge1 and Ge2": "4 Au at 2.66 Å, 4 Ge at 3.00 Å and 4 Ca at 3.55 Å [distorted cuboctahedron]", "Ge3": "3 Au (1 at 2.48 and 2 at 2.63 Å), 2 Ga at 2.63 Å and 4 Ca at 3.25 Å"}, "lowest_mixture_of_other_formulas": [{"formula": "CaAuGe", "space_group": "Pnma", "share_of_atoms": 0.5, "formation_energy_eV_per_atom": -0.788, "structure_is_from": "the Materials Project"}, {"formula": "Ge", "share_of_atoms": 0.233}, {"formula": "CaAu3Ga", "space_group": "Pa-3", "share_of_atoms": 0.167, "formation_energy_eV_per_atom": -0.614, "structure_is_from": "the Materials Project"}, {"formula": "AuGa2", "space_group": "Fm-3m", "share_of_atoms": 0.1, "formation_energy_eV_per_atom": -0.225, "structure_is_from": "the Materials Project"}], "energy_above_that_mixture_meV_per_atom": 76}, "structure": {"cell": {"a": 4.244, "c": 11.27}, "sites": [["Ca", "2g", 0, 0.5, 0.2471], ["Au", "1a", 0, 0, 0], ["Au", "2g", 0, 0.5, 0.6428], ["Ga", "1b", 0.5, 0.5, 0], ["Ge", "1c", 0.5, 0.5, 0.5], ["Ge", "1d", 0, 0, 0.5], ["Ge", "2g", 0, 0.5, 0.8626]], "relaxed_in": "r²SCAN", "before_relaxation": {"source": "a calculated one from the Alexandria database", "space_group": "P-4m2", "cell": {"a": 4.27, "c": 11.49}, "sites": [["Ca", "2g", 0, 0.5, 0.2461], ["Au", "1a", 0, 0, 0], ["Au", "2g", 0, 0.5, 0.6444], ["Ga", "1b", 0.5, 0.5, 0], ["Ge", "1c", 0.5, 0.5, 0.5], ["Ge", "1d", 0, 0, 0.5], ["Ge", "2g", 0, 0.5, 0.8623]]}}, "notes_on_the_results": {"notes": ["No lower state came from starting with parallel or opposed spins."]}, "run_times": {"relaxation_and_ground_state": ["The learned potential PET-MAD, first guess at the structure, which DFT may not use (10 atoms): 7 s on 4 vCPUs (AMD EPYC).", "Our DFT code, r²SCAN single point, 8 runs: from 13 s (10 atoms, 144 k-points, light settings) to 53 s (20 atoms, 72 k-points, spin-polarised, light settings) on 4 vCPUs (Intel Xeon), summing to 3.4 min.", "Our DFT code, r²SCAN single point, 2 runs (20 atoms, 72 k-points, spin-polarised, light settings): 17 to 40 s each on 16 vCPUs (Intel Xeon).", "Our DFT code, r²SCAN relaxation (10 atoms, 196 k-points, 7 steps): 18 s on 16 vCPUs (Intel Xeon).", "Our DFT code, r²SCAN single point with band energies (10 atoms, 256 k-points, bands at 121 k-points): 15 s on 16 vCPUs (Intel Xeon).", "Our DFT code, r²SCAN single point with density of states (10 atoms, 147 k-points, 1,176-point k-mesh for the density of states): 15 s on 16 vCPUs (Intel Xeon).", "Our DFT code, r²SCAN+SOC single point with density of states (10 atoms, 147 k-points, 1,176-point k-mesh for the density of states): 73 s on 16 vCPUs (Intel Xeon).", "Together these used 61 vCPU-minutes."]}}